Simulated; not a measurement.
{"formula": "Pb3ZrTi2O9", "space_group": "Pmm2", "property": "point defect", "of": {"defect": "Tl on Pb's site", "site": ["Pb", "2g", 0, 0.3251, 0.0011]}, "method": {"name": "HSE06 supercell at one k-point, with the atoms held where r²SCAN left them after a search in PBEsol, and corrected for its size", "program": "VASP 6.6.1, with our DFT code for the band gap and the permittivities, and pydefect 0.10.1 for the correction"}, "notes": ["Charges from +1 to −1 were calculated, in a supercell of 90 atoms whose images lie 9.6 Å apart. There, at one mean-value k-point, away from Γ, VASP relaxed nine defect structures with PBEsol, and then, with r²SCAN, the best at each charge that the defect held. A relaxation stops, often at its first step in the second functional, once it is predicted to gain under 4 meV more in the first or 8 meV in the second, and that gain is counted. One that runs out of steps may have up to 50 meV left. The size correction (after Kumagai and Oba) uses a static permittivity of 18 to 131 by axis. Of two sites it is on the one that is lowest at a charge of −1, by 0.19 eV in PBEsol. Its other charges were started only there, and on another site its levels may differ.", "Spin–orbit coupling is left out, and could move a level in the 6p shell of Tl by half an eV or more, though hardly one in its 6s shell.", "Only the nearest neighbours are listed, so longer bonds may be left out.", "In such a compound of Pb and Ti, HSE06's gap may be too wide as well as too narrow, and the levels' depths err with it.", "The remaining notes are on the crystal's structure and ground state.", "The gap in r²SCAN is typically 20 to 30% too narrow, by our tests."], "caution": "Some of these results are doubtful; see the notes after them.", "structure": {"cell": {"a": 3.965, "b": 11.792, "c": 4.367}, "sites": [["Pb", "1a", 0, 0, 0], ["Pb", "2g", 0, 0.3251, 0.0011], ["Zr", "1d", 0.5, 0.5, 0.5586], ["Ti", "2h", 0.5, 0.1622, 0.5511], ["O", "1b", 0, 0.5, 0.6613], ["O", "1c", 0.5, 0, 0.6529], ["O", "1d", 0.5, 0.5, 0.1114], ["O", "2g", 0, 0.1625, 0.6438], ["O", "2h", 0.5, 0.163, 0.1517], ["O", "2h", 0.5, 0.3231, 0.6486]], "relaxed_in": "r²SCAN", "starting_structure": "a calculated one from the Materials Project"}, "values": {"host_band_gap_eV": 3.39, "stable_charges": [1, -1], "transition_levels": [{"charges": "+1/-1", "above_valence_band_eV": 0.72, "below_conduction_band_eV": 2.67}]}, "ground_state": {"method": "r²SCAN", "program": "our DFT code", "energy_above_hull_meV_per_atom": 23, "magnetic_order": "none"}, "notes_on_the_results": {"notes": ["VASP then ran HSE06 on four of the defect's structures and on the perfect cell, with the atoms held. Those are the states that were stable in r²SCAN or might become so, and the hybrid hasn't tested any other charge. The valence-band top is the perfect cell's highest level, moved by r²SCAN's step from its k-point to the true top, and the gap of 3.4 eV is HSE06's by our DFT code. These values leave out spin–orbit coupling, which narrows the ground state's gap by 0.02 eV.", "As the Fermi level rises through the gap, the defect's charge goes from +1 to −1. (+1/−1) lies 0.72 eV above the valence-band top and 2.67 eV below the conduction-band bottom. It takes more than one electron at once (negative U), and there the charge 0 lies 0.31 eV higher.", "Counting from the valence-band top, the study from r²SCAN's energies, in the same gap, has (+1/−1) at 0.70 eV.", "At a charge of −1, it has 12 O at 2.77 to 3.32 Å, where Pb had 8 O at 2.47 to 2.90 Å, and lies 0.3 Å off the site. At a charge of +1, it has 8 O at 2.33 to 2.65 Å, where Pb had 8 O at 2.47 to 2.90 Å.", "Another form of this crystal is 2 meV per atom lower, so this one may be unstable to a distortion that this supercell can't hold."], "on_the_method": {"known_error": "Only two deep acceptors' levels were checked, which were 0.06 and 0.13 eV deeper than measured."}}, "run_times": {"this_property": ["Our DFT code, r²SCAN single point (15 atoms, 50 k-points): 11 s on 4 vCPUs (AMD EPYC).", "Our DFT code, HSE06 single point with band energies (15 atoms, 50 k-points, bands at 5 k-points): 1.9 min on 16 vCPUs (AMD EPYC).", "Our DFT code, r²SCAN single point with band energies (15 atoms, 96 k-points, bands at 4 k-points): 15 s on 4 vCPUs (AMD EPYC).", "Our DFT code, r²SCAN DFPT Γ-point phonons, permittivity and Born charges with their ground state (15 atoms, 72 k-points, further k-points of its own for the field's response): 53 s on 16 vCPUs (AMD EPYC).", "Our DFT code, r²SCAN DFPT Γ-point phonons with their ground state (15 atoms, 288 k-points): 2.2 min on 16 vCPUs (AMD EPYC).", "pydefect, finite-size charge corrections, 17 runs: 3 to 8 s each on 4 vCPUs (AMD EPYC), summing to 79 s.", "Its runs, timed or not, include those on the perfect crystal, and the semilocal search for the defect's structures."]}}